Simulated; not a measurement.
{"series": "A radical takes an atom from the surface (the surface: diamond(100)-(2×1), with one H on each dimer atom; the site: 1; the bond: to H; the atom's end groups: H; the atom's bonds to the solid: 3)", "what_changes": "the etchant", "about": "These values are gathered from the members' own records, and the series may have further members that aren't given here. A pair of members is compared in the methods that have both. The methods disagree on it if two put it in opposite orders, each by more than any stated margin, and it's otherwise too close to tell if one is within that margin. Signs are counted likewise. A percentage is null where the mean size is within the margin. Agreement between methods doesn't show that they're right.", "quantities": [{"quantity": "the barrier from the lowest earlier minimum on the surface to the saddle, in eV", "methods_and_checks": ["Plane-wave PAW DFT on slabs in VASP 6.6.1, with no zero-point terms. A learned potential proposed the structures, r²SCAN+rVV10 converged them, and any other method is a single point on those. For five abstractions of H from silanes and germane by H or Br atoms in the gas, whose measured activation energies are 0.03 to 0.22 eV, r²SCAN+rVV10 and HSE06-D3(BJ) gave no barrier, and CCSD(T) on r²SCAN+rVV10's paths was 67% too low, so all missed our mark. These checks, and any counts of repeated searches, are from calculations in our DFT code, another code. The quickest 26 of 28 steps that were searched afresh in both codes had the same sort of outcome, though in one a search found only a part of the path. Their r²SCAN+rVV10 barriers and other energies differed by a mean 0.018 eV (under 2%), and by at most 0.05 eV but for two reaction energies (0.13 and 0.28 eV), whose searches probably found different products. The other 2 weren't compared. RPBE has no dispersion term, so can put a state that dispersion binds, as it does a large adsorbed molecule, far too high. The methods' agreement is therefore also counted without it. A value “on a cluster” is a hybrid's on the slab, corrected to the named method on a cluster that is cut from it, and so isn't independent of that hybrid's."], "members": [{"member": "CF₃", "note": "Its own record lists a doubt.", "r²SCAN+rVV10": 0.24, "CCSD(T) on a cluster": 0.45, "HSE06-D3(BJ)": 0.32, "rev-vdW-DF2": 0.17, "RPBE": 0.36, "ωB97M-V on a cluster": 0.41}, {"member": "CH₃", "note": "Its own record lists a doubt.", "r²SCAN+rVV10": 0.42, "CCSD(T) on a cluster": 0.65, "HSE06-D3(BJ)": 0.45, "rev-vdW-DF2": 0.3, "RPBE": 0.51, "ωB97M-V on a cluster": 0.62}, {"member": "NF₂", "note": "Its own record lists a doubt.", "r²SCAN+rVV10": 0.96, "CCSD(T) on a cluster": 1.18, "HSE06-D3(BJ)": 1.06, "rev-vdW-DF2": 0.89, "RPBE": 1.1, "ωB97M-V on a cluster": 1.15}], "agreement": {"margin": 0.03, "all methods but CCSD(T) on a cluster and RPBE and ωB97M-V on a cluster": {"on_each_member's_sign": {"agree": 3, "disagree": 0}, "on_each_pair's_order": {"agree": 3, "disagree": 0}}, "all methods": {"on_each_member's_sign": {"agree": 3, "disagree": 0}, "on_each_pair's_order": {"agree": 3, "disagree": 0}}, "HSE06-D3(BJ) against r²SCAN+rVV10": {"on_each_member's_sign": {"agree": 3, "disagree": 0}, "on_each_pair's_order": {"agree": 3, "disagree": 0}, "mean_difference": 0.07, "mean_absolute_difference_as_percent_of_the_mean_size": 13.0, "mean_absolute_difference_in_changes_between_members_as_percent_of_their_mean_size": 9.7}, "rev-vdW-DF2 against r²SCAN+rVV10": {"on_each_member's_sign": {"agree": 3, "disagree": 0}, "on_each_pair's_order": {"agree": 3, "disagree": 0}, "mean_difference": -0.0867, "mean_absolute_difference_as_percent_of_the_mean_size": 16.0, "mean_absolute_difference_in_changes_between_members_as_percent_of_their_mean_size": 6.9}, "CCSD(T) on a cluster against r²SCAN+rVV10": {"on_each_member's_sign": {"agree": 3, "disagree": 0}, "on_each_pair's_order": {"agree": 3, "disagree": 0}, "mean_difference": 0.22, "mean_absolute_difference_as_percent_of_the_mean_size": 40.7, "mean_absolute_difference_in_changes_between_members_as_percent_of_their_mean_size": 2.8}, "RPBE against r²SCAN+rVV10": {"on_each_member's_sign": {"agree": 3, "disagree": 0}, "on_each_pair's_order": {"agree": 3, "disagree": 0}, "mean_difference": 0.117, "mean_absolute_difference_as_percent_of_the_mean_size": 21.6, "mean_absolute_difference_in_changes_between_members_as_percent_of_their_mean_size": 6.9}, "ωB97M-V on a cluster against r²SCAN+rVV10": {"on_each_member's_sign": {"agree": 3, "disagree": 0}, "on_each_pair's_order": {"agree": 3, "disagree": 0}, "mean_difference": 0.187, "mean_absolute_difference_as_percent_of_the_mean_size": 34.6, "mean_absolute_difference_in_changes_between_members_as_percent_of_their_mean_size": 4.2}}}, {"quantity": "the largest rise on the whole way from the reactants to the products, any desorption included, in eV", "methods_and_checks": ["Plane-wave PAW DFT on slabs in VASP 6.6.1, with no zero-point terms. A learned potential proposed the structures, r²SCAN+rVV10 converged them, and any other method is a single point on those. For five abstractions of H from silanes and germane by H or Br atoms in the gas, whose measured activation energies are 0.03 to 0.22 eV, r²SCAN+rVV10 and HSE06-D3(BJ) gave no barrier, and CCSD(T) on r²SCAN+rVV10's paths was 67% too low, so all missed our mark. These checks, and any counts of repeated searches, are from calculations in our DFT code, another code. The quickest 26 of 28 steps that were searched afresh in both codes had the same sort of outcome, though in one a search found only a part of the path. Their r²SCAN+rVV10 barriers and other energies differed by a mean 0.018 eV (under 2%), and by at most 0.05 eV but for two reaction energies (0.13 and 0.28 eV), whose searches probably found different products. The other 2 weren't compared. RPBE has no dispersion term, so can put a state that dispersion binds, as it does a large adsorbed molecule, far too high. The methods' agreement is therefore also counted without it. A value “on a cluster” is a hybrid's on the slab, corrected to the named method on a cluster that is cut from it, and so isn't independent of that hybrid's."], "members": [{"member": "CF₃", "note": "Its own record lists a doubt.", "r²SCAN+rVV10": 0.31, "CCSD(T) on a cluster": 0.45, "HSE06-D3(BJ)": 0.32, "rev-vdW-DF2": 0.29, "RPBE": 0.45, "ωB97M-V on a cluster": 0.41}, {"member": "CH₃", "note": "Its own record lists a doubt.", "r²SCAN+rVV10": 0.42, "CCSD(T) on a cluster": 0.65, "HSE06-D3(BJ)": 0.45, "rev-vdW-DF2": 0.3, "RPBE": 0.51, "ωB97M-V on a cluster": 0.62}, {"member": "NF₂", "note": "Its own record lists a doubt.", "r²SCAN+rVV10": 1.46, "CCSD(T) on a cluster": 1.43, "HSE06-D3(BJ)": 1.43, "rev-vdW-DF2": 1.43, "RPBE": 1.26, "ωB97M-V on a cluster": 1.43}], "agreement": {"margin": 0.03, "all methods but CCSD(T) on a cluster and RPBE and ωB97M-V on a cluster": {"on_each_member's_sign": {"agree": 3, "disagree": 0}, "on_each_pair's_order": {"agree": 2, "disagree": 0, "too_close_to_tell": 1}}, "all methods": {"on_each_member's_sign": {"agree": 3, "disagree": 0}, "on_each_pair's_order": {"agree": 2, "disagree": 0, "too_close_to_tell": 1}}, "HSE06-D3(BJ) against r²SCAN+rVV10": {"on_each_member's_sign": {"agree": 3, "disagree": 0}, "on_each_pair's_order": {"agree": 3, "disagree": 0}, "mean_difference": 0.00333, "mean_absolute_difference_as_percent_of_the_mean_size": 3.2, "mean_absolute_difference_in_changes_between_members_as_percent_of_their_mean_size": 5.2}, "rev-vdW-DF2 against r²SCAN+rVV10": {"on_each_member's_sign": {"agree": 3, "disagree": 0}, "on_each_pair's_order": {"agree": 2, "disagree": 0, "too_close_to_tell": 1}, "mean_difference": -0.0567, "mean_absolute_difference_as_percent_of_the_mean_size": 7.8, "mean_absolute_difference_in_changes_between_members_as_percent_of_their_mean_size": 8.7}, "CCSD(T) on a cluster against r²SCAN+rVV10": {"on_each_member's_sign": {"agree": 3, "disagree": 0}, "on_each_pair's_order": {"agree": 3, "disagree": 0}, "mean_difference": 0.113, "mean_absolute_difference_as_percent_of_the_mean_size": 18.3, "mean_absolute_difference_in_changes_between_members_as_percent_of_their_mean_size": 22.6}, "RPBE against r²SCAN+rVV10": {"on_each_member's_sign": {"agree": 3, "disagree": 0}, "on_each_pair's_order": {"agree": 3, "disagree": 0}, "mean_difference": 0.01, "mean_absolute_difference_as_percent_of_the_mean_size": 19.6, "mean_absolute_difference_in_changes_between_members_as_percent_of_their_mean_size": 29.6}, "ωB97M-V on a cluster against r²SCAN+rVV10": {"on_each_member's_sign": {"agree": 3, "disagree": 0}, "on_each_pair's_order": {"agree": 3, "disagree": 0}, "mean_difference": 0.09, "mean_absolute_difference_as_percent_of_the_mean_size": 15.1, "mean_absolute_difference_in_changes_between_members_as_percent_of_their_mean_size": 20.0}}}, {"quantity": "the saddle's energy from the gas, in eV", "methods_and_checks": ["Plane-wave PAW DFT on slabs in VASP 6.6.1, with no zero-point terms. A learned potential proposed the structures, r²SCAN+rVV10 converged them, and any other method is a single point on those. For five abstractions of H from silanes and germane by H or Br atoms in the gas, whose measured activation energies are 0.03 to 0.22 eV, r²SCAN+rVV10 and HSE06-D3(BJ) gave no barrier, and CCSD(T) on r²SCAN+rVV10's paths was 67% too low, so all missed our mark. These checks, and any counts of repeated searches, are from calculations in our DFT code, another code. The quickest 26 of 28 steps that were searched afresh in both codes had the same sort of outcome, though in one a search found only a part of the path. Their r²SCAN+rVV10 barriers and other energies differed by a mean 0.018 eV (under 2%), and by at most 0.05 eV but for two reaction energies (0.13 and 0.28 eV), whose searches probably found different products. The other 2 weren't compared. RPBE has no dispersion term, so can put a state that dispersion binds, as it does a large adsorbed molecule, far too high. The methods' agreement is therefore also counted without it. A value “on a cluster” is a hybrid's on the slab, corrected to the named method on a cluster that is cut from it, and so isn't independent of that hybrid's."], "members": [{"member": "CF₃", "note": "Its own record lists a doubt.", "r²SCAN+rVV10": 0.05, "CCSD(T) on a cluster": 0.33, "HSE06-D3(BJ)": 0.18, "rev-vdW-DF2": 0.0, "RPBE": 0.45, "ωB97M-V on a cluster": 0.28}, {"member": "CH₃", "note": "Its own record lists a doubt.", "r²SCAN+rVV10": 0.3, "CCSD(T) on a cluster": 0.53, "HSE06-D3(BJ)": 0.33, "rev-vdW-DF2": 0.18, "RPBE": 0.53, "ωB97M-V on a cluster": 0.5}, {"member": "NF₂", "note": "Its own record lists a doubt.", "r²SCAN+rVV10": 0.82, "CCSD(T) on a cluster": 1.09, "HSE06-D3(BJ)": 0.96, "rev-vdW-DF2": 0.78, "RPBE": 1.17, "ωB97M-V on a cluster": 1.06}], "agreement": {"margin": 0.03, "all methods but CCSD(T) on a cluster and RPBE and ωB97M-V on a cluster": {"on_each_member's_sign": {"agree": 2, "disagree": 0, "too_close_to_tell": 1}, "on_each_pair's_order": {"agree": 3, "disagree": 0}}, "all methods": {"on_each_member's_sign": {"agree": 2, "disagree": 0, "too_close_to_tell": 1}, "on_each_pair's_order": {"agree": 3, "disagree": 0}}, "HSE06-D3(BJ) against r²SCAN+rVV10": {"on_each_member's_sign": {"agree": 3, "disagree": 0}, "on_each_pair's_order": {"agree": 3, "disagree": 0}, "mean_difference": 0.1, "mean_absolute_difference_as_percent_of_the_mean_size": 25.6, "mean_absolute_difference_in_changes_between_members_as_percent_of_their_mean_size": 14.3}, "rev-vdW-DF2 against r²SCAN+rVV10": {"on_each_member's_sign": {"agree": 2, "disagree": 0, "too_close_to_tell": 1}, "on_each_pair's_order": {"agree": 3, "disagree": 0}, "mean_difference": -0.07, "mean_absolute_difference_as_percent_of_the_mean_size": 17.9, "mean_absolute_difference_in_changes_between_members_as_percent_of_their_mean_size": 10.4}, "CCSD(T) on a cluster against r²SCAN+rVV10": {"on_each_member's_sign": {"agree": 3, "disagree": 0}, "on_each_pair's_order": {"agree": 3, "disagree": 0}, "mean_difference": 0.26, "mean_absolute_difference_as_percent_of_the_mean_size": 66.7, "mean_absolute_difference_in_changes_between_members_as_percent_of_their_mean_size": 6.5}, "RPBE against r²SCAN+rVV10": {"on_each_member's_sign": {"agree": 3, "disagree": 0}, "on_each_pair's_order": {"agree": 3, "disagree": 0}, "mean_difference": 0.327, "mean_absolute_difference_as_percent_of_the_mean_size": 83.8, "mean_absolute_difference_in_changes_between_members_as_percent_of_their_mean_size": 22.1}, "ωB97M-V on a cluster against r²SCAN+rVV10": {"on_each_member's_sign": {"agree": 3, "disagree": 0}, "on_each_pair's_order": {"agree": 3, "disagree": 0}, "mean_difference": 0.223, "mean_absolute_difference_as_percent_of_the_mean_size": 57.3, "mean_absolute_difference_in_changes_between_members_as_percent_of_their_mean_size": 5.2}}}, {"quantity": "the adsorption energy, in eV", "methods_and_checks": ["Plane-wave PAW DFT on slabs in VASP 6.6.1, with no zero-point terms. A learned potential proposed the structures, r²SCAN+rVV10 converged them, and any other method is a single point on those. For five abstractions of H from silanes and germane by H or Br atoms in the gas, whose measured activation energies are 0.03 to 0.22 eV, r²SCAN+rVV10 and HSE06-D3(BJ) gave no barrier, and CCSD(T) on r²SCAN+rVV10's paths was 67% too low, so all missed our mark. These checks, and any counts of repeated searches, are from calculations in our DFT code, another code. The quickest 26 of 28 steps that were searched afresh in both codes had the same sort of outcome, though in one a search found only a part of the path. Their r²SCAN+rVV10 barriers and other energies differed by a mean 0.018 eV (under 2%), and by at most 0.05 eV but for two reaction energies (0.13 and 0.28 eV), whose searches probably found different products. The other 2 weren't compared. RPBE has no dispersion term, so can put a state that dispersion binds, as it does a large adsorbed molecule, far too high. The methods' agreement is therefore also counted without it. A value “on a cluster” is a hybrid's on the slab, corrected to the named method on a cluster that is cut from it, and so isn't independent of that hybrid's."], "members": [{"member": "CF₃", "note": "Its own record lists a doubt.", "r²SCAN+rVV10": -0.19, "CCSD(T) on a cluster": -0.12, "HSE06-D3(BJ)": -0.13, "rev-vdW-DF2": -0.16, "RPBE": 0.09, "ωB97M-V on a cluster": -0.13}, {"member": "CH₃", "note": "Its own record lists a doubt.", "r²SCAN+rVV10": -0.12, "CCSD(T) on a cluster": -0.11, "HSE06-D3(BJ)": -0.13, "rev-vdW-DF2": -0.12, "RPBE": 0.02, "ωB97M-V on a cluster": -0.11}, {"member": "NF₂", "note": "Its own record lists a doubt.", "r²SCAN+rVV10": -0.14, "CCSD(T) on a cluster": -0.09, "HSE06-D3(BJ)": -0.09, "rev-vdW-DF2": -0.12, "RPBE": 0.07, "ωB97M-V on a cluster": -0.09}], "agreement": {"margin": 0.03, "all methods but CCSD(T) on a cluster and RPBE and ωB97M-V on a cluster": {"on_each_member's_sign": {"agree": 3, "disagree": 0}, "on_each_pair's_order": {"agree": 1, "disagree": 0, "too_close_to_tell": 2}}, "all methods": {"on_each_member's_sign": {"agree": 0, "disagree": 2, "too_close_to_tell": 1}, "on_each_pair's_order": {"agree": 0, "disagree": 1, "too_close_to_tell": 2}}, "HSE06-D3(BJ) against r²SCAN+rVV10": {"on_each_member's_sign": {"agree": 3, "disagree": 0}, "on_each_pair's_order": {"agree": 1, "disagree": 0, "too_close_to_tell": 2}, "mean_difference": 0.0333, "mean_absolute_difference_as_percent_of_the_mean_size": 26.7, "mean_absolute_difference_in_changes_between_members_as_percent_of_their_mean_size": 100.0}, "rev-vdW-DF2 against r²SCAN+rVV10": {"on_each_member's_sign": {"agree": 3, "disagree": 0}, "on_each_pair's_order": {"agree": 2, "disagree": 0, "too_close_to_tell": 1}, "mean_difference": 0.0167, "mean_absolute_difference_as_percent_of_the_mean_size": 11.1, "mean_absolute_difference_in_changes_between_members_as_percent_of_their_mean_size": 42.9}, "CCSD(T) on a cluster against r²SCAN+rVV10": {"on_each_member's_sign": {"agree": 3, "disagree": 0}, "on_each_pair's_order": {"agree": 0, "disagree": 0, "too_close_to_tell": 3}, "mean_difference": 0.0433, "mean_absolute_difference_as_percent_of_the_mean_size": 28.9, "mean_absolute_difference_in_changes_between_members_as_percent_of_their_mean_size": 85.7}, "RPBE against r²SCAN+rVV10": {"on_each_member's_sign": {"agree": 0, "disagree": 2, "too_close_to_tell": 1}, "on_each_pair's_order": {"agree": 0, "disagree": 1, "too_close_to_tell": 2}, "mean_difference": 0.21, "mean_absolute_difference_as_percent_of_the_mean_size": 140.0, "mean_absolute_difference_in_changes_between_members_as_percent_of_their_mean_size": 200.0}, "ωB97M-V on a cluster against r²SCAN+rVV10": {"on_each_member's_sign": {"agree": 3, "disagree": 0}, "on_each_pair's_order": {"agree": 1, "disagree": 0, "too_close_to_tell": 2}, "mean_difference": 0.04, "mean_absolute_difference_as_percent_of_the_mean_size": 26.7, "mean_absolute_difference_in_changes_between_members_as_percent_of_their_mean_size": 71.4}}}, {"quantity": "the reaction energy, in eV", "methods_and_checks": ["Plane-wave PAW DFT on slabs in VASP 6.6.1, with no zero-point terms. A learned potential proposed the structures, r²SCAN+rVV10 converged them, and any other method is a single point on those. For five abstractions of H from silanes and germane by H or Br atoms in the gas, whose measured activation energies are 0.03 to 0.22 eV, r²SCAN+rVV10 and HSE06-D3(BJ) gave no barrier, and CCSD(T) on r²SCAN+rVV10's paths was 67% too low, so all missed our mark. These checks, and any counts of repeated searches, are from calculations in our DFT code, another code. The quickest 26 of 28 steps that were searched afresh in both codes had the same sort of outcome, though in one a search found only a part of the path. Their r²SCAN+rVV10 barriers and other energies differed by a mean 0.018 eV (under 2%), and by at most 0.05 eV but for two reaction energies (0.13 and 0.28 eV), whose searches probably found different products. The other 2 weren't compared. RPBE has no dispersion term, so can put a state that dispersion binds, as it does a large adsorbed molecule, far too high. The methods' agreement is therefore also counted without it. A value “on a cluster” is a hybrid's on the slab, corrected to the named method on a cluster that is cut from it, and so isn't independent of that hybrid's."], "members": [{"member": "CF₃", "note": "Its own record lists a doubt.", "r²SCAN+rVV10": -0.07, "CCSD(T) on a cluster": -0.09, "HSE06-D3(BJ)": -0.05, "rev-vdW-DF2": -0.04, "RPBE": -0.1, "ωB97M-V on a cluster": -0.08}, {"member": "CH₃", "note": "Its own record lists a doubt.", "r²SCAN+rVV10": -0.1, "CCSD(T) on a cluster": 0.0, "HSE06-D3(BJ)": -0.1, "rev-vdW-DF2": -0.14, "RPBE": -0.22, "ωB97M-V on a cluster": -0.04}, {"member": "NF₂", "note": "Its own record lists a doubt.", "r²SCAN+rVV10": 1.32, "CCSD(T) on a cluster": 1.34, "HSE06-D3(BJ)": 1.33, "rev-vdW-DF2": 1.31, "RPBE": 1.26, "ωB97M-V on a cluster": 1.34}], "agreement": {"margin": 0.03, "all methods but CCSD(T) on a cluster and RPBE and ωB97M-V on a cluster": {"on_each_member's_sign": {"agree": 3, "disagree": 0}, "on_each_pair's_order": {"agree": 2, "disagree": 0, "too_close_to_tell": 1}}, "all methods": {"on_each_member's_sign": {"agree": 2, "disagree": 0, "too_close_to_tell": 1}, "on_each_pair's_order": {"agree": 2, "disagree": 1}}, "HSE06-D3(BJ) against r²SCAN+rVV10": {"on_each_member's_sign": {"agree": 3, "disagree": 0}, "on_each_pair's_order": {"agree": 2, "disagree": 0, "too_close_to_tell": 1}, "mean_difference": 0.01, "mean_absolute_difference_as_percent_of_the_mean_size": 2.0, "mean_absolute_difference_in_changes_between_members_as_percent_of_their_mean_size": 1.4}, "rev-vdW-DF2 against r²SCAN+rVV10": {"on_each_member's_sign": {"agree": 3, "disagree": 0}, "on_each_pair's_order": {"agree": 2, "disagree": 0, "too_close_to_tell": 1}, "mean_difference": -0.00667, "mean_absolute_difference_as_percent_of_the_mean_size": 5.4, "mean_absolute_difference_in_changes_between_members_as_percent_of_their_mean_size": 4.9}, "CCSD(T) on a cluster against r²SCAN+rVV10": {"on_each_member's_sign": {"agree": 2, "disagree": 0, "too_close_to_tell": 1}, "on_each_pair's_order": {"agree": 2, "disagree": 0, "too_close_to_tell": 1}, "mean_difference": 0.0333, "mean_absolute_difference_as_percent_of_the_mean_size": 9.4, "mean_absolute_difference_in_changes_between_members_as_percent_of_their_mean_size": 8.5}, "RPBE against r²SCAN+rVV10": {"on_each_member's_sign": {"agree": 3, "disagree": 0}, "on_each_pair's_order": {"agree": 2, "disagree": 0, "too_close_to_tell": 1}, "mean_difference": -0.07, "mean_absolute_difference_as_percent_of_the_mean_size": 14.1, "mean_absolute_difference_in_changes_between_members_as_percent_of_their_mean_size": 6.3}, "ωB97M-V on a cluster against r²SCAN+rVV10": {"on_each_member's_sign": {"agree": 3, "disagree": 0}, "on_each_pair's_order": {"agree": 2, "disagree": 0, "too_close_to_tell": 1}, "mean_difference": 0.0233, "mean_absolute_difference_as_percent_of_the_mean_size": 6.0, "mean_absolute_difference_in_changes_between_members_as_percent_of_their_mean_size": 4.9}}}]}